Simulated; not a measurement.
{"formula": "HfNiSn", "space_group": "F-43m", "property": "point defect", "of": {"defect": "interstitial H"}, "method": {"name": "r²SCAN supercell at one k-point, searched from several starting structures in PBEsol, corrected for its size, and set against HSE06's band edges", "program": "VASP 6.6.1, with our DFT code for the band edges and the permittivity, and pydefect 0.10.1 for the correction", "known_error": "Hydrogen's levels were 0.07 eV from measured ones on average in eight semiconductors; formation energies were 0.5 eV off for Schottky and Frenkel pairs, nearly all in halides, and a like calculation of neutral oxygen vacancies was 0.8 eV off."}, "notes": ["Charges from +1 to −1 were calculated, in a supercell of 48 atoms whose images lie 10.5 Å apart. There, at one mean-value k-point, away from Γ, VASP relaxed eleven defect structures with PBEsol, and then, with r²SCAN, the best at each charge that the defect held. A relaxation stops, often at its first step in the second functional, once it is predicted to gain under 4 meV more in the first or 8 meV in the second, and that gain is counted. One that runs out of steps may have up to 50 meV left. The size correction (after Kumagai and Oba) uses a static permittivity of 23.", "This method can miss carriers that trap themselves on low-spin Co in its oxides, so it may miss one on Ni here, and a shallow level may in truth be deep.", "H₂ is taken as no richer than at 1000 K and 1 bar, and all else is at 0 K.", "Only its likeliest places were calculated, so a lower one may have been missed. Only the nearest neighbours are listed, so longer bonds may be left out.", "The remaining notes are on the crystal's structure and ground state.", "In an intermetallic compound, boride, carbide or silicide of a transition metal, the gap in r²SCAN can be too wide as well as too narrow."], "caution": "The crystal's structure or ground state is in some doubt; see the notes after the results.", "structure": {"cell": {"a": 6.077}, "sites": [["Hf", "4a", 0, 0, 0], ["Ni", "4c", 0.25, 0.25, 0.25], ["Sn", "4b", 0.5, 0.5, 0.5]], "relaxed_in": "r²SCAN", "starting_structure": "a calculated one from the Materials Project"}, "values": {"host_band_gap_eV": 0.46, "stable_charges": [1, 0], "transition_levels": [{"charges": "+1/0", "above_valence_band_eV": 0.45, "below_conduction_band_eV": 0.01, "kind": "shallow donor"}], "formation_energy_with_fermi_level_at_valence_band_top_eV": {"+1": 0.86, "0": 1.31, "-1": 2.28}, "formation_energy_with_fermi_level_in_mid_gap_eV": 1.09, "growth_for_these_energies": {"favours_the_defect": "most", "chemical_potentials_from_elements_at_0_K_eV": {"H": -0.71}, "in_equilibrium_with": ["H₂ gas at 1000 K and 1 bar"]}}, "ground_state": {"method": "r²SCAN", "program": "our DFT code", "energy_above_hull_meV_per_atom": 0, "magnetic_order": "none"}, "notes_on_the_results": {"notes": ["Aligned by the mean electrostatic potential, HSE06's valence-band top lies 0.07 eV below r²SCAN's, and its conduction-band bottom 0.08 eV below r²SCAN's, whose gap is 0.48 eV with the supercell's settings. These values leave out spin–orbit coupling, which narrows the ground state's gap by 0.07 eV. Unless it is said below, a deep level stays put while those edges move, so its depth changes by that edge's shift.", "The level (+1/0) is shallow: no deeper state of its electron was found by a search that began in PBEsol, and a hydrogen-like model with a calculated band mass of 0.55 free-electron masses binds it by roughly 0.014 eV. No negative state was found to be stable in the gap (though the crossing (+1/−1) lies only 0.24 eV inside the conduction band).", "At a charge of +1, it has 1 Ni at 1.56 Å.", "At a charge of −1 it or the atoms near it can rearrange, but the best such structure that was found misses being stable by 0.50 eV where it comes nearest: it has 4 Hf at 2.43 to 2.57 Å and 4 Sn at 2.65 to 2.76 Å.", "The remaining notes are on the crystal's structure and ground state.", "Learned potentials relaxed some other structures of this formula and put them higher, and DFT didn't calculate them, so one may still be lower."]}, "run_times": {"this_property": ["Our DFT code, r²SCAN single point (3 atoms, 6×6×6 k-mesh): 5 s on 4 vCPUs (AMD EPYC).", "Our DFT code, HSE06 single point with band energies (3 atoms, 7×7×7 k-mesh, bands at 2 k-points): 20 s on 16 vCPUs (AMD EPYC).", "Our DFT code, r²SCAN single point with band energies (3 atoms, 7×7×7 k-mesh, bands at 4 k-points): 5 s on 4 vCPUs (AMD EPYC).", "Our DFT code, r²SCAN DFPT Γ-point phonons, permittivity and Born charges with their ground state (3 atoms, 7×7×7 k-mesh, further k-points of its own for the field's response): 38 s on 4 vCPUs (Intel Xeon Platinum 8259CL).", "pydefect, finite-size charge corrections, 11 runs: 2 to 3 s each on 4 vCPUs (AMD EPYC), summing to 25 s.", "Its runs, timed or not, include those on the perfect crystal, and any on an element, but not those behind its hull of competing phases."]}}